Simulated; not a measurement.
{"formula": "YCuS2", "space_group": "Pnma", "property": "point defect", "of": {"defect": "Cl on S's site", "site": ["S", "4c", 0.2979, 0.25, 0.2562]}, "method": {"name": "r²SCAN supercell at one k-point, searched from several starting structures in PBEsol, corrected for its size, and set against HSE06's band edges", "program": "VASP 6.6.1, with our DFT code for the band edges and the permittivity, and pydefect 0.10.1 for the correction", "known_error": "Twenty donors' levels were 0.15 eV from measured ones on average, but the seven deeper than 0.1 eV were 0.4 off and the worst 1.4; formation energies were 0.5 eV off for Schottky and Frenkel pairs, nearly all in halides, and a like calculation of neutral oxygen vacancies was 0.8 eV off."}, "notes": ["The remaining notes are on the crystal's structure and ground state.", "r²SCAN puts Cu's and Ag's filled d levels too high, so such a compound's gap is typically 0.6 to 1.1 eV too narrow, and can close."], "caution": "Some of these results are doubtful; see the notes after them.", "values": {"host_band_gap_eV": 2.67, "stable_charges": [1, -1], "further_charges_may_be_stable": true, "transition_levels": [{"charges": "+1/-1", "above_valence_band_eV": 2.57, "below_conduction_band_eV": 0.09}], "formation_energy_with_fermi_level_at_valence_band_top_eV": {"+1": -0.54, "-1": 4.61, "-3": 10.89}, "formation_energy_with_fermi_level_in_mid_gap_eV": 0.79, "growth_for_these_energies": {"favours_the_defect": "most", "chemical_potentials_from_elements_at_0_K_eV": {"Cl": -1.82, "S": -0.69}, "in_equilibrium_with": ["elemental Cu", "solid YSCl (structure by analogy)"]}}, "structure": {"cell": {"a": 13.454, "b": 3.946, "c": 6.245}, "sites": [["Y", "4c", 0.1345, 0.25, 0.0023], ["Cu", "4c", 0.4565, 0.25, 0.1218], ["S", "4c", 0.2979, 0.25, 0.2562], ["S", "4c", 0.4612, 0.25, 0.7461]], "relaxed_in": "r²SCAN", "starting_structure": "a measured one from the Crystallography Open Database"}, "ground_state": {"method": "r²SCAN", "program": "our DFT code", "energy_above_hull_meV_per_atom": 0, "magnetic_order": "none"}, "notes_on_the_results": {"notes": ["Charges from +1 to −3 were calculated, in a supercell of 64 atoms whose images lie 10.1 Å apart. There, at one mean-value k-point, away from Γ, VASP relaxed 18 defect structures with PBEsol, and then, with r²SCAN, the best at each charge that the defect held. A relaxation stops, often at its first step in the second functional, once it is predicted to gain under 4 meV more in the first or 8 meV in the second, and that gain is counted. One that runs out of steps may have up to 50 meV left. The size correction (after Kumagai and Oba) uses a static permittivity of 13.3 to 16.0 by axis. Of two sites it is on the one that is lowest at a charge of +1, by 0.37 eV in PBEsol. Its other charges were started only there, and on another site its levels may differ.", "Aligned by the mean electrostatic potential, HSE06's valence-band top lies 0.65 eV below r²SCAN's, and its conduction-band bottom 0.10 eV above r²SCAN's, whose gap is 1.92 eV with the supercell's settings. Unless it is said below, a deep level stays put while those edges move, so its depth changes by that edge's shift.", "The level (+1/−1) is where those two charges cross, but the charge 0 may be stable between them, since the search for a trapped electron found only one that has at most a quarter of its orbital on any one atom, and whose depth this method can't give. The charge of −1 may not be stable at all, since the state at a charge of 0 may lie lower.", "At a charge of +1, it has 3 Y at 2.75 to 2.79 Å and 1 Cu at 3.03 Å, where S had 1 Cu at 2.29 Å and 3 Y at 2.66 to 2.71 Å. At a charge of −1, it has 3 Y at 2.66 to 2.76 Å and 1 Cu at 3.21 Å, where S had 1 Cu at 2.29 Å and 3 Y at 2.66 to 2.71 Å, and lies 0.9 Å off the site.", "These further numbers aren't settled. A state at a charge of 0 isn't counted, since a carrier might trap itself more deeply. If it is counted, then by r²SCAN's own states, at +1, 0, −1 and −3, (+1/0) lies 0.14 eV inside the conduction band. A carrier in a wide orbital is counted from its band edge there, and moves with it from r²SCAN to HSE06. The energy of an electron in a wide orbital depends on the cell. At its one k-point, the perfect crystal's lowest empty level lies 0.43 eV above the conduction-band bottom. At a charge of 0 the search for a trapped electron found one that is bound by 0.10 eV, but only 21% of it lies on its leading atom. The distortion that traps the electron costs 0.29 eV, so that its light would peak at 2.28 eV.", "Cl₂ is taken as no richer than at 1000 K and 1 bar, and all else is at 0 K. With the Fermi level less than 0.54 eV above the valence-band top its energy is below zero, so it would form until it had pushed the Fermi level back.", "At a charge of −3, where it isn't stable, the last carriers may be the band's own, which only so small a cell holds near the defect. The level (+1/−1) lies so near the conduction-band bottom that the charge −1 may not be stable. Only the nearest neighbours are listed, so longer bonds may be left out. HSE06 often makes so wide a gap too narrow, by a few tenths of an eV or, in the widest, by over 2 eV, so levels may lie further from one edge or both than is given, and one just inside the true gap may be missed. The edges' error also passes into the formation energies of charged states, and of those with a shallow or localised carrier.", "Another form of this crystal is 1 meV per atom lower, so this one may be unstable to a distortion that this supercell can't hold."]}, "run_times": {"this_property": ["Our DFT code, r²SCAN single point (16 atoms, 30 k-points): 10 s on 4 vCPUs (AMD EPYC).", "Our DFT code, HSE06 single point with band energies (16 atoms, 30 k-points, bands at 4 k-points): 1.8 min on 16 vCPUs (AMD EPYC).", "Our DFT code, r²SCAN single point with band energies (16 atoms, 64 k-points, bands at 4 k-points): 16 s on 4 vCPUs (AMD EPYC).", "Our DFT code, r²SCAN DFPT Γ-point phonons, permittivity and Born charges with their ground state (16 atoms, 48 k-points, further k-points of its own for the field's response): 88 s on 16 vCPUs (AMD EPYC).", "pydefect, finite-size charge corrections, 25 runs: 2 to 4 s each on 4 vCPUs, summing to 70 s.", "Its runs, timed or not, include those on the perfect crystal, and any on an element, but not those behind its hull of competing phases."]}}